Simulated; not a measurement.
{"formula": "Pd2Au2In", "space_group": "C2/m", "property": "orbital make-up of the electronic states", "method": {"name": "r²SCAN, with Löwdin's projections of the states", "program": "our DFT code", "known_error": "In our tests on 61 crystals, our DFT code and VASP agreed within 0.05 eV on a centre and 1 point on a share nine times in ten, but another choice of orbitals often changes a share by 10 to 60% of itself, and typically moves a centre by 0.1 eV, or by 0.3 for an early metal's d and 0.7 for a metal's p."}, "notes": ["Our DFT code projects the states on free atoms' orbitals, made orthogonal by Löwdin's method, and our own script averages over energy, so counts and shares are approximate.", "A shell's centre is the mean energy of the middle 80% of its filled states, over all its element's atoms, and its marks are the means around their 10% and 90% points. Its count includes its share of the bonds, so a formally empty shell has one too.", "Energies are from the Fermi level, and states are counted down to −12 eV, or −17 for In 5s and In 5p. A shell may have gaps between its marks, so its centre is a mean and needn't be a level. Weight in a distant band can pull a mark far out, and the centre too.", "Densities of states are of both spins, and are converged to about 5%, except beside narrow peaks and in dips. Those at the Fermi level are averaged over about 0.1 eV, so beside a steep edge they take in its tail.", "The rest of the states lies in shells that aren't named, such as most elements' outer s, or in no orbital, as between the atoms. Most metals' empty p shells aren't projected on, so their neighbours' counts and shares take in part of that weight.", "These states are calculated without spin–orbit coupling, which would split Au 5d and In 5p."], "values": {"filled_shells": {"Pd 4d": {"electrons_per_atom": 9.4, "centre_eV": -2.55, "lower_mark_eV": -4.9, "upper_mark_eV": -1.1}, "Au 5d": {"electrons_per_atom": 9.7, "centre_eV": -4.63, "lower_mark_eV": -6.1, "upper_mark_eV": -2.3}, "In 5s": {"electrons_per_atom": 1.2, "centre_eV": -6.59, "lower_mark_eV": -8.7, "upper_mark_eV": -1.7}, "In 5p": {"electrons_per_atom": 2.2, "centre_eV": -4.02, "lower_mark_eV": -6.8, "upper_mark_eV": -0.6}}, "states_at_the_fermi_level_per_eV_per_atom": 0.36, "mean_states_per_eV_per_atom_in_ranges_from_the_fermi_level": {"−1.5 to 0 eV": 0.7, "−0.3 to 0 eV": 0.37, "0 to 0.3 eV": 0.36, "0 to 1.5 eV": 0.31}, "shares_at_the_fermi_level_percent": {"Pd 4d": 34, "In 5p": 22, "Au 5d": 12, "In 5s": 7, "the rest": 25}, "states_at_the_fermi_level_per_eV_per_atom_of_its_element": {"Pd 4d": 0.31, "Au 5d": 0.1, "In 5s": 0.12, "In 5p": 0.39}}, "structure": {"cell": {"a": 9.053, "b": 4.075, "c": 9.14, "beta": 89.91}, "sites": [["Pd", "4i", 0.049, 0, 0.3492], ["Pd", "4i", 0.1487, 0, 0.0516], ["Au", "4i", 0.3515, 0, 0.4518], ["Au", "4i", 0.4477, 0, 0.1471], ["In", "4i", 0.2539, 0, 0.7574]], "relaxed_in": "r²SCAN", "starting_structure": "a calculated one from the Alexandria database"}, "ground_state": {"method": "r²SCAN", "program": "our DFT code", "energy_above_hull_meV_per_atom": 60, "magnetic_order": "none"}, "notes_on_the_results": {"notes": ["Within 1.5 eV of the Fermi level the density of states, per eV and atom and averaged over about 0.1 eV, is highest (1.44) at the lower end of that range. Within 1.5 eV of the Fermi level it is lowest (0.27) at the upper end of that range."]}, "run_times": {"this_property": ["Our DFT code, r²SCAN single point with density of states (10 atoms, 400 k-points, 2,592-point k-mesh for the density of states): 39 s on 16 vCPUs (AMD EPYC)."]}}